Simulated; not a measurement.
{"subject": "InP with Be on 3.7% of the In sites (7.3×10²⁰ cm⁻³)", "series": ["Dopants on 3.7% of the In sites of InP (7.3×10²⁰ cm⁻³)", "Be on In in InP"], "host": {"name": "InP", "space_group": "F-43m", "conventional_vectors_ang": {"a": [5.886, 0.0, 0.0], "b": [0.0, 5.886, 0.0], "c": [0.0, 0.0, 5.886]}, "about": "Its lattice was relaxed beforehand in our DFT code, with r²SCAN+rVV10.", "conduction_edge_at": "Γ", "valence_edge_at": "Γ"}, "cell": {"about": "One neutral dopant in a periodic cell with the undoped lattice, so the dopants form an ordered array, all of them substitutional, with no pairs, clusters or compensating defects. It doesn't show whether so much can be dissolved, or how much of it would be active in a real sample. In particular, one neutral dopant can't form a negative DX centre by taking another's electron.", "formula": "In26P27Be", "nearest_dopants_apart_ang": 12.5, "vectors_ang": [[0.0, 8.829, 8.829], [8.829, 0.0, 8.829], [8.829, 8.829, 0.0]]}, "structure": {"method": "r²SCAN in VASP 6.6.1 (our patched build), on a k-mesh of 3×3×3, through Γ, with our own optimiser. PBEsol first relaxed 6 starts with no symmetry in a cell of 64 atoms: the dopant on its site, with its neighbours moved out or in, with a bond broken in either of two ways, and shaken. r²SCAN then relaxed the lowest few there, each with the symmetry that it nearly had, and the best once more with no symmetry and a bond stretched. The lowest, and up to three others that might be lower at this concentration, were then relaxed in this cell. A form with less symmetry is taken only if it's lower by about 0.03 eV. In r²SCAN, a dopant whose valence differs from the replaced atom's began with a moment, and unless one is given lost it, or was lower without it. A hybrid's own relaxation, which wasn't run, might trap a carrier that this leaves free.", "site": "In site, beside 4 P", "point_group": "-43m", "keeps_the_site's_symmetry": true, "dopant's_move_ang": 0.0, "bonds_ang": ["P 2.278", "P 2.278", "P 2.278", "P 2.278"], "the_replaced_atom's_bonds_ang": ["P 2.549", "P 2.549", "P 2.549", "P 2.549"], "atoms_near_the_dopant_ang": ["Be 0.000 0.000 0.000", "P 1.315 -1.315 -1.315", "P -1.315 1.315 -1.315", "P -1.315 -1.315 1.315", "P 1.315 1.315 1.315", "In 2.887 2.887 0.031", "In -2.887 -2.887 0.031", "In 2.887 0.031 2.887", "In -0.031 -2.887 2.887", "In -2.887 0.031 -2.887", "In -0.031 2.887 -2.887", "In 0.031 2.887 2.887", "In -2.887 -0.031 2.887", "In -2.887 2.887 -0.031", "In 0.031 -2.887 -2.887", "In 2.887 -0.031 -2.887", "In 2.887 -2.887 -0.031"]}, "lattice_strain": {"method": "r²SCAN in VASP 6.6.1 (our patched build): the doped cell's stress, less the undoped cell's and corrected for the plane waves' cutoff and the forces left on its atoms, over the host's stiffness. This is the strain that would free the cell, to first order, averaged over the dopant's orientations. It includes the free carriers' own effect. The bands below are at the undoped lattice, and the gap's further change is the undoped host's under this strain, in r²SCAN.", "known_error": "Against measured lattices, for 17 dopants in Si, Ge, diamond, GaAs, GaSb and two oxides, the median error in the strain over the dopants' density was 0.25 Å³, or 9%, with every sign right, which passed our check. In those oxides, Nb's in SrTiO₃ was 1% too large, and Sn's in In₂O₃ 37% too small. It has no layered host.", "mean_linear_strain_percent": -0.578, "linear_strain_over_the_dopants'_density_ang3": -7.96, "gap's_further_change_eV": 0.101}, "bands": {"method": "Each method is a self-consistent run in VASP 6.6.1 (our patched build) on the structure above, with a Gaussian smearing of 0.08 eV and no spin–orbit coupling. Our own script unfolds its orbitals by projecting them on the host's Bloch states. A doped cell's band edge is where most of the weight of the host's edge state has gone, so the dopant's own states may lie in the gap beyond it. Where the dopant splits degenerate states, an edge or valley is the mean of those that fold onto one k-point of the cell. Changes are from the same cell with no dopant, and an edge's own shift is against the mean potential at the cores of the host's atoms beyond the dopant's neighbours. A share on an atom is that of the weight within all the atoms' spheres. Carriers count as free where over half of their orbital (or 35%, if that gives a whole number of them) lies on the host's few states nearest the edge, or nearly all on its nearest dozen, and the edge itself holds some. Two filled orbitals that share one such state evenly count as one. The plane waves reach 330 eV, with the PAW files Be_GW, In_d_GW and P_GW. The undoped host's Fermi surface for that many carriers comes from fine k-meshes of its primitive cell, in the same method, at 0 K, and gives the rigid bands' values. The unfolded band's shift and slope at 4 pairs of k-points then give the values with the dopant, and those with the same carriers in a uniform background in its place. Those points lie away from the array's Bragg planes, on HSE06's surface for the nearest of 0.5, 1, 2 or 3 carriers in the cell. An ordered array also slows an orbital just by mixing in the host's states that it folds nearby, as a random alloy wouldn't. So the slope is divided by that which the same mixture of up to 14 of the nearest would have in the rigid bands. The Fermi level and the edges keep the array's repulsion between those states, except among nearly level ones, whose mean is taken. The optical mass is ne²/ε₀ωp², with ωp unscreened, so a measured plasma edge lies lower by about √ε∞. It has no enhancement by phonons. None of these functionals has the carriers' dynamical screening, which narrows a real doped crystal's gap, and only the hybrid has part of their exchange. The absorption edge is the lowest vertical transition that the carriers don't block, whether or not it's allowed, with no excitons or band tails. The band that holds no carriers is taken to shift as its edge does. The array folds host states near the valence edge onto each other, and the dopant's self-consistent potential mixes them. The scattering potential is the root-mean-square matrix element between those that first become nearly level, about 0.28 eV from the edge and 0.62 Å⁻¹ apart, times the cell's volume. Where a second band is nearly level at the same wavevector, the mean includes the element with it too, which may be zero by symmetry. In the Born approximation the rate of scattering between them goes as its square. It isn't a mobility, and says nothing of scattering between other states. It's left out where the dopant mixes them strongly with further levels.", "known_error": "The masses missed our check against measured plasma energies: for 10 pairs of host and dopant, HSE06's median error was 32%, and the meta-GGAs' 19 to 34%. In HSE06, Mo in In₂O₃ got no mass, and counts as a miss. P in Ge was within 1%, Sn in In₂O₃ about 10% too light, C in GaAs 45% too heavy, and Nb in SrTiO₃ 65% too light. Two labs' masses for Al in ZnO themselves differ by a factor of 1.8. The rise of the absorption edge, or of the Fermi level over the valence edge, missed our check: for 10 donors in oxides and GaN, HSE06's was always above the measured one, by a median of 0.24 eV, or 82%, and the meta-GGAs' by 0.23 to 0.29 eV. It had the right order in 39 of the 41 pairs of one lab's samples that differ by over 0.05 eV. The gap's narrowing by carriers missed our check: for Si in β-Ga₂O₃ and Zn in GaAs, HSE06 gave only about 12% of that inferred from measurements, and the meta-GGAs about 5%. In our tests on F in ZnO and Al in Si, a cutoff of 620 eV with finer grids moved the meta-GGAs' change of gap, Fermi level and mass by at most 1%. For Al in 54 atoms of Si, a finer k-mesh moved HSE06's by 3%, 1% and under 1%. The array's shape matters. For 147 dopants in two shapes of cell, scaled to one concentration, r²SCAN's change of gap differed by a median of 0.012 eV (28% of it), and for one in ten by over 0.04 eV, or more than its own size. Between two shapes of cell, for 120 donors and acceptors in r²SCAN, the dopant's effect on the Fermi level differed by a median of 0.006 eV (2% of its depth), and for one in ten by over 0.04 eV (9%). Its effect on the mass differed by under 4% of the mass for nine in ten. ", "HSE06, a screened hybrid": {"k_mesh": "2×2×2, through Γ", "spin": "It was run without spin.", "outcome": "Each dopant gives 1 free hole to the host's valence band, or 7.3×10²⁰ cm⁻³.", "undoped_gap_eV": 1.401, "gap_change_eV": -0.01, "conduction_edge": {"shift_eV": 0.056, "weight_kept_percent": 100, "on_the_dopant_percent": 0.8}, "valence_edge": {"shift_eV": 0.067, "weight_kept_percent": 98, "on_the_dopant_percent": 0.4}, "free_holes": {"with_the_dopant": {"fermi_level_below_the_valence_edge_eV": 0.201, "fermi_level_below_the_conduction_edge_eV": 1.593, "absorption_edge's_rise_eV": 0.352, "optical_mass_in_electron_masses": 0.499, "unscreened_plasma_energy_eV": 1.42}, "undoped_in_a_uniform_background": {"gap_change_eV": -0.012, "fermi_level_below_the_valence_edge_eV": 0.211, "absorption_edge's_rise_eV": 0.36, "optical_mass_in_electron_masses": 0.488, "unscreened_plasma_energy_eV": 1.43}, "undoped_with_rigid_bands": {"fermi_level_below_the_valence_edge_eV": 0.204, "absorption_edge's_rise_eV": 0.365, "optical_mass_in_electron_masses": 0.492, "unscreened_plasma_energy_eV": 1.43, "states_at_the_fermi_level_per_eV_cm3": 5.5e+21}}, "band_at_the_fermi_surface": {"slope_over_the_undoped_band's": 0.99, "at_each_pair_of_k_points": [0.99, 0.99, 0.99, 0.99], "with_only_the_seven_nearest_put_down_to_the_array": 0.99, "with_the_array's_own_slowing": 0.98, "weight_kept_percent": 98, "on_the_dopant_percent": 0.5, "on_the_replaced_atom_when_undoped_percent": 1.0}, "scattering_potential_for_holes_eV_ang3": 5.0}, "r²SCAN, a meta-GGA": {"k_mesh": "6×6×6, through Γ", "spin": "It was run without spin.", "outcome": "Each dopant gives 1 free hole to the host's valence band, or 7.3×10²⁰ cm⁻³.", "gap_change_eV": 0.02, "conduction_edge": {"shift_eV": 0.057, "weight_kept_percent": 100, "on_the_dopant_percent": 0.8}, "valence_edge": {"shift_eV": 0.037, "weight_kept_percent": 98, "on_the_dopant_percent": 0.3}, "free_holes": {"with_the_dopant": {"fermi_level_below_the_valence_edge_eV": 0.186, "fermi_level_below_the_conduction_edge_eV": 1.282, "absorption_edge's_rise_eV": 0.363, "optical_mass_in_electron_masses": 0.522, "unscreened_plasma_energy_eV": 1.39}, "undoped_in_a_uniform_background": {"gap_change_eV": 0.014, "fermi_level_below_the_valence_edge_eV": 0.195, "absorption_edge's_rise_eV": 0.367, "optical_mass_in_electron_masses": 0.511, "unscreened_plasma_energy_eV": 1.4}, "undoped_with_rigid_bands": {"fermi_level_below_the_valence_edge_eV": 0.196, "absorption_edge's_rise_eV": 0.354, "optical_mass_in_electron_masses": 0.508, "unscreened_plasma_energy_eV": 1.4, "states_at_the_fermi_level_per_eV_cm3": 5.7e+21}, "rigid_bands'_change_with_spin_orbit_coupling": {"fermi_level's_depth_eV": 0.027, "optical_mass_percent": 8}}, "band_at_the_fermi_surface": {"slope_over_the_undoped_band's": 0.97, "at_each_pair_of_k_points": [0.97, 0.97, 0.97, 0.97], "with_only_the_seven_nearest_put_down_to_the_array": 0.97, "with_the_array's_own_slowing": 0.97, "weight_kept_percent": 98, "on_the_dopant_percent": 0.5, "on_the_replaced_atom_when_undoped_percent": 1.0}, "scattering_potential_for_holes_eV_ang3": 4.0}, "TASK, a meta-GGA made for band gaps": {"k_mesh": "6×6×6, through Γ", "spin": "It was run without spin.", "outcome": "Each dopant gives 1 free hole to the host's valence band, or 7.3×10²⁰ cm⁻³.", "gap_change_eV": 0.008, "conduction_edge": {"shift_eV": 0.051, "weight_kept_percent": 99, "on_the_dopant_percent": 0.7}, "valence_edge": {"shift_eV": 0.043, "weight_kept_percent": 98, "on_the_dopant_percent": 0.3}, "free_holes": {"with_the_dopant": {"fermi_level_below_the_valence_edge_eV": 0.195, "fermi_level_below_the_conduction_edge_eV": 2.017, "absorption_edge's_rise_eV": 0.35, "optical_mass_in_electron_masses": 0.506, "unscreened_plasma_energy_eV": 1.41}, "undoped_in_a_uniform_background": {"gap_change_eV": 0.017, "fermi_level_below_the_valence_edge_eV": 0.204, "absorption_edge's_rise_eV": 0.368, "optical_mass_in_electron_masses": 0.495, "unscreened_plasma_energy_eV": 1.42}, "undoped_with_rigid_bands": {"fermi_level_below_the_valence_edge_eV": 0.205, "absorption_edge's_rise_eV": 0.351, "optical_mass_in_electron_masses": 0.492, "unscreened_plasma_energy_eV": 1.43, "states_at_the_fermi_level_per_eV_cm3": 5.5e+21}}, "band_at_the_fermi_surface": {"slope_over_the_undoped_band's": 0.97, "at_each_pair_of_k_points": [0.97, 0.97, 0.97, 0.97], "with_only_the_seven_nearest_put_down_to_the_array": 0.97, "with_the_array's_own_slowing": 0.97, "weight_kept_percent": 98, "on_the_dopant_percent": 0.4, "on_the_replaced_atom_when_undoped_percent": 0.9}, "scattering_potential_for_holes_eV_ang3": 5.0}, "LAK, a meta-GGA made for gaps and bonding": {"k_mesh": "6×6×6, through Γ", "spin": "It was run without spin.", "outcome": "Each dopant gives 1 free hole to the host's valence band, or 7.3×10²⁰ cm⁻³.", "gap_change_eV": 0.002, "conduction_edge": {"shift_eV": 0.048, "weight_kept_percent": 100, "on_the_dopant_percent": 0.8}, "valence_edge": {"shift_eV": 0.046, "weight_kept_percent": 98, "on_the_dopant_percent": 0.4}, "free_holes": {"with_the_dopant": {"fermi_level_below_the_valence_edge_eV": 0.177, "fermi_level_below_the_conduction_edge_eV": 1.777, "absorption_edge's_rise_eV": 0.32, "optical_mass_in_electron_masses": 0.56, "unscreened_plasma_energy_eV": 1.34}, "undoped_in_a_uniform_background": {"gap_change_eV": 0.011, "fermi_level_below_the_valence_edge_eV": 0.184, "absorption_edge's_rise_eV": 0.337, "optical_mass_in_electron_masses": 0.549, "unscreened_plasma_energy_eV": 1.35}, "undoped_with_rigid_bands": {"fermi_level_below_the_valence_edge_eV": 0.185, "absorption_edge's_rise_eV": 0.327, "optical_mass_in_electron_masses": 0.546, "unscreened_plasma_energy_eV": 1.35, "states_at_the_fermi_level_per_eV_cm3": 6e+21}}, "band_at_the_fermi_surface": {"slope_over_the_undoped_band's": 0.97, "at_each_pair_of_k_points": [0.97, 0.97, 0.98, 0.98], "with_only_the_seven_nearest_put_down_to_the_array": 0.97, "with_the_array's_own_slowing": 0.97, "weight_kept_percent": 98, "on_the_dopant_percent": 0.5, "on_the_replaced_atom_when_undoped_percent": 1.0}, "scattering_potential_for_holes_eV_ang3": 5.0}, "agreement": "The methods agree on the number of free carriers. At the undoped lattice the gap narrows in HSE06, and widens in r²SCAN, and changes by no more than 0.01 eV in TASK and LAK. Against the rigid bands', the optical mass changes by no more than 8% in HSE06, r²SCAN, TASK and LAK."}, "run_times": ["PBEsol relaxation of a doped cell in VASP, 6 runs (64 atoms): 231 to 359 s each on 8 vCPUs (AMD EPYC, Intel Xeon).", "r²SCAN relaxation of a doped cell in VASP, 3 runs (64 atoms): 895 to 3,832 s each on 32 vCPUs (AMD EPYC, Intel Xeon).", "r²SCAN relaxation of a doped cell in VASP (54 atoms): 1,020 s on 16 vCPUs (AMD EPYC).", "r²SCAN bands of the doped cell in VASP (54 atoms): 1,221 s on 32 vCPUs (Intel Xeon).", "r²SCAN stress of the doped cell in VASP (54 atoms): 1,326 s on 32 vCPUs (AMD EPYC).", "r²SCAN stress of the undoped cell in VASP (54 atoms): 1,468 s on 32 vCPUs (Intel Xeon).", "r²SCAN bands of the undoped cell in VASP (54 atoms): 1,049 s on 32 vCPUs (AMD EPYC).", "r²SCAN bands of the undoped cell with carriers in a uniform background in VASP (54 atoms): 1,362 s on 32 vCPUs (AMD EPYC).", "TASK bands of the doped cell in VASP (54 atoms): 894 s on 32 vCPUs (Intel Xeon).", "TASK bands of the undoped cell in VASP (54 atoms): 1,251 s on 32 vCPUs (AMD EPYC).", "TASK bands of the undoped cell with carriers in a uniform background in VASP (54 atoms): 1,278 s on 32 vCPUs (AMD EPYC).", "LAK bands of the doped cell in VASP (54 atoms): 1,455 s on 32 vCPUs (AMD EPYC).", "LAK bands of the undoped cell in VASP (54 atoms): 1,660 s on 32 vCPUs (AMD EPYC).", "LAK bands of the undoped cell with carriers in a uniform background in VASP (54 atoms): 1,590 s on 32 vCPUs (AMD EPYC).", "HSE06 bands of the doped cell in VASP (54 atoms): 5,424 s on 32 vCPUs (AMD EPYC).", "HSE06 bands of the undoped cell in VASP (54 atoms): 7,184 s on 32 vCPUs (AMD EPYC).", "HSE06 bands of the undoped cell with carriers in a uniform background in VASP (54 atoms): 5,454 s on 32 vCPUs (AMD EPYC)."]}